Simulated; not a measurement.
{"material": "amorphous Hf₅₆Ta₃₄Ba₁₀ oxide", "family": "amorphous high-κ oxides", "design": {"base": "Hf", "second": "Ta", "second_percent": 34, "third": "Ba", "third_percent": 10, "fourth": null, "fourth_percent": 0, "nitrogen": 0}, "nominal_atomic_percent": {"Ba": 3.26, "Hf": 18.24, "O": 67.43, "Ta": 11.07}, "method": "One cell of this glass, which learned potentials quenched from the melt and DFT then relaxed. One cell's values scatter about the glass's. Springs kept the hot anions from pairing. So fast a quench leaves more disorder than a real glass has, and the composition may really crystallise or unmix. VASP then calculated the cells in r²SCAN+rVV10 at one k-point, without spin. A cell counts as relaxed if no force is over 0.15 eV/Å. A learned potential proposes how the ions follow a strain or a field, and directions in which it slides are pinned. That can leave one cell's modulus a fifth too high. The moduli are Voigt's averages, an upper bound. Neighbours are counted within 1.32 times the cation's usual distance to its three nearest anions, and their means are over the cations. The mean bond length averages each kind of bond's median. The formation energy is from the elements' crystals and molecules, whose runs had their own cutoff and k-meshes, with no correction. The electrons' responses are plain r²SCAN's. The spectrum is of independent electrons on a finer mesh, with the empty bands raised by HSE06's shift. Tauc's line is fitted where α is 30,000 to 200,000 per cm, and no gap is given where it ends well below the cells' lowest transitions. The index is at 633 nm, from ε∞ in a finite field, with that spectrum's dispersion.", "check_against_measurements": {"summary": "Against measurements on dense films and bulk glasses of oxides and oxynitrides, this method's mean error, and its root-mean-square error in a change, were: density 1% low and 5% (45 cases); Young's modulus 18% low and 21% (29 cases); index 1% high and 3% (34 cases); dielectric constant κ 3% low and 37% (76 cases); Tauc gap 13% low and 23% (31 cases, and 1 with no value). Over amorphous materials of all sorts, they were 1% high and 2% for 50 bond lengths, and 1% high and 13% for 53 coordination numbers. No formation energy or thermal conductivity was compared.", "properties": {"density": {"bar": "met", "least_change_taken_as_resolved": "12%"}, "Young's modulus": {"bar": "missed, with an error in a change of 21% (23% among films), against a bar of 11% and 64% for predicting no change", "least_change_taken_as_resolved": "26%"}, "refractive index": {"bar": "missed, with an error in a change of 4.1% among films, against a bar of 3.5% and 19% for predicting no change", "least_change_taken_as_resolved": "7%"}, "dielectric constant κ": {"bar": "missed, with an error in a change of 37% (45% among films), against a bar of 15% and 90% for predicting no change", "least_change_taken_as_resolved": "57%"}, "Tauc gap": {"bar": "missed, with an error in a change of 23%, against a bar of 9% and 39% for predicting no change", "least_change_taken_as_resolved": "26%"}, "mean bond length": {"bar": "missed, with an error in a change of 2.7% among films, against a bar of 2% and 22% for predicting no change", "least_change_taken_as_resolved": "4%"}, "mean coordination number": {"bar": "missed, with an error in a change of 13% (15% among films), against a bar of 10% and 69% for predicting no change", "least_change_taken_as_resolved": "17%"}}}, "atoms_in_the_cell": {"Ba": 3, "Hf": 19, "O": 66, "Ta": 10}, "density_g_per_cm3": 8.552, "youngs_modulus_gpa": 113.608, "mean_coordination": 6.469, "mean_bond_length_angstrom": 2.167, "formation_energy_ev_per_atom": -3.461, "static_dielectric_constant": 18.734, "refractive_index": 2.075, "tauc_gap_ev": 4.811, "bulk_modulus_gpa": 93.983, "shear_modulus_gpa": 43.745, "electronic_dielectric_constant": 4.164, "hse06_gap_between_levels_at_gamma_ev": 4.739, "failures": [], "structure_from_the_learned_potential": {"cubic_cell_side_angstrom": 10.964, "positions_angstrom": {"Ba": [[1.539, 5.243, 2.916], [3.723, 6.42, 10.508], [0.199, 2.022, 6.289]], "Hf": [[5.647, 1.002, 3.002], [5.928, 6.23, 3.345], [1.545, 8.668, 1.926], [4.444, 3.864, 4.751], [9.034, 4.676, 7.342], [4.048, 0.555, 6.423], [9.119, 7.995, 2.141], [8.597, 4.532, 4.114], [10.336, 2.969, 9.908], [8.094, 7.773, 5.884], [10.247, 2.503, 2.245], [1.784, 5.44, 6.748], [9.223, 10.248, 7.959], [1.045, 8.941, 8.212], [0.037, 8.281, 4.87], [7.283, 1.696, 5.927], [8.521, 4.866, 0.901], [3.232, 10.196, 10.21], [5.96, 9.861, 8.404]], "O": [[5.226, 4.655, 6.308], [9.144, 0.829, 1.254], [9.959, 8.517, 6.612], [8.042, 6.117, 2.627], [4.022, 10.672, 8.315], [6.258, 7.212, 5.06], [5.463, 5.437, 8.867], [10.419, 9.291, 1.215], [3.178, 1.338, 10.668], [8.236, 2.937, 10.619], [5.355, 8.022, 8.007], [4.176, 9.645, 5.533], [1.133, 10.303, 9.99], [3.357, 8.987, 0.924], [7.53, 8.936, 1.347], [4.165, 5.378, 3.45], [9.108, 6.013, 5.409], [9.697, 0.726, 9.755], [6.499, 4.434, 4.016], [3.698, 6.765, 6.366], [0.377, 1.81, 0.553], [1.115, 7.147, 0.335], [1.153, 2.618, 9.105], [10.462, 3.899, 3.708], [2.362, 0.807, 5.205], [1.111, 9.672, 3.818], [8.396, 3.424, 2.322], [1.795, 2.501, 2.636], [2.745, 8.588, 9.138], [6.439, 0.534, 1.149], [9.798, 5.194, 9.386], [0.169, 10.648, 7.631], [1.691, 8.945, 6.261], [0.881, 6.802, 8.404], [7.55, 6.339, 7.337], [9.601, 2.923, 8.124], [7.203, 3.721, 7.98], [5.437, 7.296, 1.652], [4.584, 3.417, 10.078], [0.034, 4.648, 6.797], [6.772, 4.986, 0.03], [6.026, 0.456, 6.97], [1.449, 10.71, 1.569], [7.559, 9.202, 7.212], [10.892, 1.142, 3.629], [2.748, 4.743, 8.453], [10.419, 4.095, 0.77], [8.976, 8.497, 4.14], [7.674, 10.373, 9.516], [9.346, 6.746, 0.499], [10.179, 8.539, 9.348], [6.386, 1.679, 9.654], [5.284, 9.633, 10.415], [2.635, 4.034, 0.607], [4.998, 1.867, 5.001], [3.546, 0.708, 2.658], [7.315, 1.137, 4.086], [1.285, 6.757, 5.242], [4.845, 2.797, 2.208], [2.894, 7.88, 3.381], [8.473, 3.374, 5.74], [5.442, 9.927, 2.972], [3.43, 2.186, 7.507], [2.56, 4.135, 5.411], [8.769, 0.662, 6.639], [0.057, 7.444, 2.918]], "Ta": [[5.614, 6.279, 7.268], [3.22, 2.442, 1.304], [5.673, 9.128, 1.33], [6.424, 3.664, 9.646], [10.827, 10.962, 0.298], [7.725, 0.915, 10.76], [2.984, 2.999, 9.081], [3.105, 8.166, 5.249], [1.748, 0.589, 3.449], [10.708, 6.849, 10.002]]}}, "structure_relaxed_by_dft": {"cubic_cell_side_angstrom": 10.9, "positions_angstrom": {"Ba": [[1.502, 5.201, 2.833], [3.845, 6.445, 10.405], [0.157, 1.993, 6.197]], "Hf": [[5.702, 1.007, 3.1], [5.869, 6.239, 3.33], [1.558, 8.586, 1.924], [4.402, 3.798, 4.579], [9.017, 4.658, 7.257], [3.997, 0.584, 6.455], [9.038, 7.989, 2.126], [8.542, 4.547, 4.051], [10.257, 2.934, 9.843], [8.033, 7.747, 5.842], [10.096, 2.477, 2.205], [1.822, 5.393, 6.688], [9.145, 10.173, 7.914], [1.04, 8.902, 8.155], [0.022, 8.216, 4.844], [7.184, 1.824, 6.084], [8.441, 4.889, 0.83], [3.192, 10.143, 10.191], [5.887, 9.757, 8.374]], "O": [[5.18, 4.622, 6.144], [9.058, 0.8, 1.247], [9.882, 8.467, 6.599], [7.969, 6.13, 2.576], [3.932, 10.545, 8.283], [6.165, 7.177, 5.09], [5.395, 5.181, 8.685], [10.376, 9.239, 1.217], [3.151, 1.318, 10.627], [8.139, 2.873, 10.506], [5.324, 7.861, 8.105], [4.168, 9.591, 5.566], [1.13, 10.301, 9.869], [3.396, 8.94, 0.969], [7.492, 8.956, 1.303], [4.112, 5.383, 3.355], [9.109, 6.04, 5.323], [9.611, 0.706, 9.688], [6.463, 4.453, 3.972], [3.664, 6.726, 6.374], [0.349, 1.799, 0.569], [1.151, 7.07, 0.361], [1.132, 2.604, 9.038], [10.388, 3.865, 3.652], [2.368, 0.823, 5.156], [1.136, 9.607, 3.789], [8.283, 3.445, 2.264], [1.912, 2.508, 2.611], [2.693, 8.492, 9.168], [6.354, 0.56, 1.19], [9.716, 5.149, 9.352], [0.147, 10.605, 7.55], [1.666, 8.904, 6.211], [0.847, 6.767, 8.312], [7.515, 6.238, 7.271], [9.516, 2.911, 8.064], [7.058, 3.411, 7.762], [5.459, 7.288, 1.625], [4.597, 3.332, 10.225], [0.051, 4.627, 6.754], [6.762, 4.988, 10.753], [5.959, 0.441, 6.985], [1.486, 10.619, 1.51], [7.468, 9.139, 7.165], [10.881, 1.145, 3.535], [2.735, 4.772, 8.452], [10.321, 4.066, 0.76], [8.89, 8.5, 4.118], [7.624, 10.232, 9.478], [9.3, 6.745, 0.486], [10.142, 8.505, 9.328], [6.29, 1.568, 9.583], [5.248, 9.63, 10.378], [2.553, 3.955, 0.481], [4.964, 1.84, 5.026], [3.597, 0.689, 2.561], [7.322, 1.297, 4.175], [1.317, 6.717, 5.196], [4.849, 2.854, 2.393], [2.924, 7.84, 3.345], [8.494, 3.411, 5.681], [5.499, 9.873, 3.076], [3.498, 2.2, 7.618], [2.551, 4.084, 5.346], [8.659, 0.715, 6.688], [0.032, 7.393, 2.913]], "Ta": [[5.564, 6.189, 7.162], [3.329, 2.455, 1.289], [5.618, 9.147, 1.37], [6.368, 3.551, 9.507], [10.772, 10.885, 0.278], [7.649, 0.85, 10.695], [2.942, 3.051, 9.156], [3.097, 8.126, 5.218], [1.801, 0.59, 3.381], [10.677, 6.794, 9.947]]}}, "run_times": ["melt and quench on the learned potential PET-MAD-S 1.6 (with VASP's single points, to correct its pressure), 6 runs (97 to 102 atoms): 7,218 to 10,060 s each on 4 vCPUs (AMD EPYC, Intel Xeon).", "r²SCAN+rVV10 relaxation in VASP, 6 runs (97 to 102 atoms): 334 to 3,930 s each on 16 vCPUs (AMD EPYC, Intel Xeon).", "r²SCAN response to a field in VASP, 4 runs (97 to 102 atoms): 1,608 to 2,796 s each on 16 vCPUs (AMD EPYC).", "r²SCAN+rVV10 force constants in VASP, 4 runs (97 to 102 atoms): 677 to 1,007 s each on 16 vCPUs (AMD EPYC).", "r²SCAN+rVV10 elastic constants in VASP, 6 runs (97 to 102 atoms): 1,097 to 1,574 s each on 16 vCPUs (AMD EPYC, Intel Xeon).", "HSE06 levels in VASP, 4 runs (97 to 102 atoms): 214 to 366 s each on 16 vCPUs (AMD EPYC, Intel Xeon).", "r²SCAN optical spectrum in VASP, 4 runs (97 to 102 atoms): 642 to 1,405 s each on 16 vCPUs (AMD EPYC, Intel Xeon)."]}